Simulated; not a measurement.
{"formula": "Y6BiP2Te3", "space_group": "C2/m", "property": "optical response and colour of a metal", "method": {"name": "r²SCAN+rVV10", "program": "dft", "known_error": "In our tests on 21 metals, its reflectance near 633 nm missed the measured one by 4 percentage points in the median, but by 19 to 28 in copper, TiN and AuAl₂, and in an earlier test by 38 in VN."}, "notes": ["The spectrum is that of independent particles, without local fields or spin–orbit coupling. The free electrons' damping isn't calculated, but taken as 0.1 eV. The transitions between bands are smeared by 0.1 eV, and their lifetimes, which would smooth peaks and dips, are left out.", "A reflectance is a flat surface's at normal incidence, and the colour is that of its mirror reflection in daylight. They and ε are means over polarisations. The film is free-standing and has that mean ε, and the sunlight is AM1.5G. The sphere is far smaller than the wavelength, and a value for a range is a mean over photon energy.", "The lowest plasmon is taken as the first energy at which ε₁ rises through zero with an ε₂ under 2, or under 5 if that zero is sharp. The strongest peak of energy loss can lie far higher. Over 8 eV ε₁ often grazes zero, so the plasmon can be many eV wide, and another zero could have counted. Its energy hasn't been tested against measurement."], "values": {"unscreened_plasma_energy_of_free_electrons_eV": 2.5, "least_unscreened_plasma_energy_over_polarisations_eV": 2.01, "polarisation_of_plasmon_and_onset": "in the direction in which the crystal conducts best", "lowest_plasmon_eV": 15.94, "interband_onset_eV": null, "reflectance_percent": {"450 nm": 31, "550 nm": 28, "633 nm": 30, "650 nm": 29}, "permittivity_at_633_nm": {"ε1": 6.3, "ε2": 7.2}, "interband_ε2": {"0.5 eV": 15, "0.75 eV": 31, "1 eV": 9.9, "1.25 eV": 6.2, "1.5 eV": 6.0, "2 eV": 7.2, "3 eV": 7.6, "5 eV": 9.9}, "colour_CIELAB": {"L*": 60, "a*": 3, "b*": -3, "C*": 5}, "sunlight_absorbed_by_an_opaque_piece_percent": 62, "daylight_through_a_10_nm_film_percent": 52, "width_of_hyperbolic_range_eV": 0.14, "absorption_of_a_small_sphere_in_water_um2_per_um3": {"400 to 700 nm": 12, "700 to 1350 nm": 12}, "mean_interband_ε2_from_800_to_2500_nm": 14}, "structure": {"cell": {"a": 18.654, "b": 4.198, "c": 8.602, "beta": 104.25}, "sites": [["Y", "4i", 0.1715, 0, 0.1222], ["Y", "4i", 0.1771, 0, 0.5646], ["Y", "4i", 0.4829, 0, 0.741], ["Bi", "2a", 0, 0, 0], ["P", "4i", 0.3304, 0, 0.6612], ["Te", "2c", 0, 0, 0.5], ["Te", "4i", 0.339, 0, 0.1658]], "relaxed_in": "r²SCAN+rVV10", "starting_structure": "a calculated one from the Alexandria database"}, "ground_state": {"method": "r²SCAN+rVV10", "program": "dft", "energy_above_hull_meV_per_atom": 26, "magnetic_order": "none"}, "notes_on_the_results": {"notes": ["The free electrons' plasma energy is 2.50 eV (3.2 along b, 2.1 perpendicular to the bc plane and 2.0 along c). The plasmon is given for light polarised in the direction in which the crystal conducts best. That polarisation's ε₁ first rises through zero at 1.34 eV, but with an ε₂ of 4.3 that is too damped to count as a plasmon. With such a loss a zero counts only if its width is under a fifth of its energy, and this one's width is 0.49 eV. The lowest zero that is sharp, or has little loss, is the plasmon at 15.94 eV.", "Up to 8 eV, the mean ε₂ of the transitions between bands has local peaks of 35 at 0.7 eV and 11 at 4.5 eV. For light polarised in the direction in which the crystal conducts best, the ε₂ of the transitions between bands is already over 1 at 0.3 eV, the lowest energy that is looked at, so no onset is given. A clear window, in which it stays under 1 just above the plasmon, is looked for only where the plasmon lies under 5 eV.", "At 633 nm, by axis, ε is 4.2 + 5.6i along b, 5.7 + 5.2i at 32° from a and 8.9 + 11i at 18° from c. Depending on the polarisation, the reflectance runs from 25 to 38%, a contrast of 13 points.", "Between 0.5 and 5 eV, a small sphere of it in water absorbs with its most prominent peak at 1.41 eV, where its cross-section for each volume is 17 μm² per μm³ and ε is −2.2 + 4.7i for the polarisation that absorbs most. By 5 eV that cross-section has risen further, to 41. The sphere's plasmon needs ε₁ near −3.5 and a small ε₂.", "From 1.04 eV to 1.18 eV the crystal is hyperbolic: ε₁ is negative for one polarisation and positive for another, and in both larger in size than ε₂. The loss matters least at 1.09 eV, where ε is −7.4 + 5.0i along b and 7.6 + 5.1i at 32° from c. Its lower end is set by the positive ε₁, and just beyond it ε is 5.4 + 5.4i at 33° from c. Its upper end is set by the negative ε₁, and just beyond it ε is −4.0 + 4.0i along b."]}, "run_times": {"this_property": ["r²SCAN+rVV10 single point with independent-particle optics (12 atoms, 192 k-points, 96-point k-mesh for the optics, 190 bands, k·p interpolation between the k-points): 71 s on 16 vCPUs (AMD EPYC)."]}}